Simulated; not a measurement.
{"formula": "ReIr2", "space_group": "Cmcm", "property": "optical response and colour of a metal", "method": {"name": "r²SCAN", "program": "dft", "known_error": "In our tests on 21 metals, its reflectance near 633 nm missed the measured one by 4 percentage points in the median, but by 19 to 28 in copper, TiN and AuAl₂, and in an earlier test by 38 in VN."}, "notes": ["The spectrum is that of independent particles, without local fields or spin–orbit coupling. The free electrons' damping isn't calculated, but taken as 0.1 eV. The transitions between bands are smeared by 0.1 eV, and their lifetimes, which would smooth peaks and dips, are left out.", "A reflectance is a flat surface's at normal incidence, and the colour is that of its mirror reflection in daylight. They and ε are means over polarisations. The film is free-standing and has that mean ε, and the sunlight is AM1.5G. The sphere is far smaller than the wavelength, and a value for a range is a mean over photon energy. The dip is the lowest clear local minimum from 390 to 750 nm, and its place is only rough.", "The lowest plasmon is taken as the first energy at which ε₁ rises through zero with an ε₂ under 2, or under 5 if that zero is sharp."], "values": {"unscreened_plasma_energy_of_free_electrons_eV": 5.97, "least_unscreened_plasma_energy_over_polarisations_eV": 4.02, "polarisation_of_plasmon_and_onset": "along a", "lowest_plasmon_eV": null, "interband_onset_eV": null, "reflectance_percent": {"450 nm": 62, "550 nm": 60, "633 nm": 61, "650 nm": 61}, "permittivity_at_633_nm": {"ε1": 4.4, "ε2": 35}, "dip_in_reflectance": {"wavelength_nm": 560, "reflectance_percent": 60}, "interband_ε2": {"0.5 eV": 56, "0.75 eV": 42, "1 eV": 43, "1.25 eV": 48, "1.5 eV": 52, "2 eV": 35, "3 eV": 33, "5 eV": 14}, "colour_CIELAB": {"L*": 82, "a*": 0, "b*": -1, "C*": 1}, "sunlight_absorbed_by_an_opaque_piece_percent": 35, "daylight_through_a_10_nm_film_percent": 11, "width_of_hyperbolic_range_eV": 0.0, "absorption_of_a_small_sphere_in_water_um2_per_um3": {"400 to 700 nm": 7.0, "700 to 1350 nm": 3.0}, "mean_interband_ε2_from_800_to_2500_nm": 47}, "structure": {"cell": {"a": 2.735, "b": 14.323, "c": 4.366}, "sites": [["Re", "4c", 0, 0.1124, 0.25], ["Ir", "4c", 0, 0.4459, 0.25], ["Ir", "4c", 0, 0.7758, 0.25]], "relaxed_in": "r²SCAN", "starting_structure": "a calculated one from the Alexandria database"}, "ground_state": {"method": "r²SCAN", "program": "dft", "energy_above_hull_meV_per_atom": 0, "magnetic_order": "none"}, "notes_on_the_results": {"notes": ["The free electrons' plasma energy is 5.97 eV (7.5 along a, 4.0 along b and 5.8 along c). The plasmon is given for light polarised along a, where the crystal conducts best. That polarisation's ε₁ first rises through zero at 1.32 eV, but with an ε₂ of 31 that is too damped to count as a plasmon. That polarisation has no plasmon up to 24 eV.", "Up to 8 eV, the mean ε₂ of the transitions between bands has a local peak of 54 at 1.4 eV. For light polarised along a, the ε₂ of the transitions between bands is already over 1 at 0.3 eV, the lowest energy that is looked at, so no onset is given.", "At 633 nm, by axis, ε is 7.4 + 27i along a, 12 + 39i along b and −6.2 + 40i along c. Depending on the polarisation, it reflects 55% along a, 60% along b and 67% along c, a contrast of 11 points by the unrounded values.", "The absorption of a small sphere of it in water has no strong, clear peak between 0.5 and 5 eV, but rises to 31 μm² per μm³ by 5 eV. The sphere's plasmon needs ε₁ near −3.5 and a small ε₂.", "From 1.42 eV to 3.38 eV, ε₁ is negative for one polarisation and positive for another, and that is the widest of several such stretches. But to count as hyperbolic it has to be larger in size than ε₂ in both, and no such range is 0.05 eV wide. Within that stretch it comes nearest at 1.57 eV, where ε is 1.7 + 32i along a, 13 + 51i along b and −16 + 64i along c."]}, "run_times": {"this_property": ["r²SCAN single point with independent-particle optics (6 atoms, 864 k-points, 432-point k-mesh for the optics, 108 bands, k·p interpolation between the k-points): 2.4 min on 4 vCPUs (Intel Xeon)."]}}